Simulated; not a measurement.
{"formula": "Ag3S2", "space_group": "Fdd2", "property": "plasma frequency and Fermi velocity", "method": {"name": "r²SCAN", "program": "The DFT code and BoltzTraP2 26.3.1", "known_error": "In our tests on 28 metals, its plasma frequencies missed the measured ones by 13% in the median and were mostly too high, most of all in the magnets Fe and FeSn, at 1.7 and 2.6 times the measured."}, "notes": ["BoltzTraP2 interpolated the bands from 233 irreducible k-points. The sums over the Fermi surface are at 300 K, without spin–orbit coupling. The plasma frequency is Drude's, unscreened. All electrons are taken to have one mean free path λ, which isn't calculated. Correlations that make electrons heavier are left out."], "values": {"plasma_frequency_eV": 2.82, "rms_fermi_velocity_1e5_m_per_s": 3.6, "resistivity_times_mean_free_path_1e-16_ohm_m2": 23.6, "lowest_plasma_frequency_eV": 1.09, "highest_plasma_frequency_eV": 3.54, "resistivity_times_mean_free_path_along_best_axis_1e-16_ohm_m2": 16.6, "resistivity_times_mean_free_path_along_worst_axis_1e-16_ohm_m2": 112}, "structure": {"cell": {"a": 12.924, "b": 16.618, "c": 3.769}, "sites": [["Ag", "8a", 0, 0, 0], ["Ag", "16b", 0.0458, 0.1554, 0.3782], ["S", "16b", 0.1213, 0.2744, 0.7597]], "relaxed_in": "r²SCAN", "starting_structure": "a calculated one from the Alexandria database"}, "ground_state": {"method": "r²SCAN", "program": "dft", "energy_above_hull_meV_per_atom": 69, "magnetic_order": "none"}, "notes_on_the_results": {"notes": ["The plasma frequency is 3.54 eV along c, 3.19 along a and 1.09 along b, with a root mean square of 2.82. On their own k-mesh, these sums have 0.48 states per eV and atom at the Fermi level.", "The resistivity times λ is 16.6 × 10⁻¹⁶ Ω m² along a, 17.2 along c and 112 along b, with a harmonic mean of 23.6."]}, "run_times": {"this_property": ["r²SCAN single point with band energies, 3 runs (10 atoms, 375 k-points): from 14 s (bands at 82 k-points) to 29 s (bands at 320 k-points) on 16 vCPUs (AMD EPYC), summing to 63 s.", "BoltzTraP2, band interpolation and Boltzmann transport, 2 runs (10 atoms, 4 bands): 2 s (82 irreducible k-points) and 3 s (233 irreducible k-points) on 4 vCPUs (Intel Xeon).", "Together these used 17 vCPU-minutes."]}}